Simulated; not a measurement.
{"material": "amorphous Zr₃₉Al₃₇Hf₂₄ oxide", "family": "amorphous high-κ oxides", "design": {"base": "Hf", "second": "Al", "second_percent": 37, "third": "Zr", "third_percent": 39, "fourth": null, "fourth_percent": 0, "nitrogen": 0}, "nominal_atomic_percent": {"Al": 13.14, "Hf": 8.53, "O": 64.48, "Zr": 13.85}, "method": "One cell of this glass, which learned potentials quenched from the melt and DFT then relaxed. One cell's values scatter about the glass's. Springs kept the hot anions from pairing. So fast a quench leaves more disorder than a real glass has, and the composition may really crystallise or unmix. VASP then calculated the cells in r²SCAN+rVV10 at one k-point, without spin. A cell counts as relaxed if no force is over 0.15 eV/Å. A learned potential proposes how the ions follow a strain or a field, and directions in which it slides are pinned. That can leave one cell's modulus a fifth too high. The moduli are Voigt's averages, an upper bound. Neighbours are counted within 1.32 times the cation's usual distance to its three nearest anions, and their means are over the cations. The mean bond length averages each kind of bond's median. The formation energy is from the elements' crystals and molecules, whose runs had their own cutoff and k-meshes, with no correction. The electrons' responses are plain r²SCAN's. The spectrum is of independent electrons on a finer mesh, with the empty bands raised by HSE06's shift. Tauc's line is fitted where α is 30,000 to 200,000 per cm, and no gap is given where it ends well below the cells' lowest transitions. The index is at 633 nm, from ε∞ in a finite field, with that spectrum's dispersion.", "check_against_measurements": {"summary": "Against measurements on dense films and bulk glasses of oxides and oxynitrides, this method's mean error, and its root-mean-square error in a change, were: density 1% low and 5% (45 cases); Young's modulus 18% low and 21% (29 cases); index 1% high and 3% (34 cases); dielectric constant κ 3% low and 37% (76 cases); Tauc gap 13% low and 23% (31 cases, and 1 with no value). Over amorphous materials of all sorts, they were 1% high and 2% for 50 bond lengths, and 1% high and 13% for 53 coordination numbers. No formation energy or thermal conductivity was compared.", "properties": {"density": {"bar": "met", "least_change_taken_as_resolved": "12%"}, "Young's modulus": {"bar": "missed, with an error in a change of 21% (23% among films), against a bar of 11% and 64% for predicting no change", "least_change_taken_as_resolved": "26%"}, "refractive index": {"bar": "missed, with an error in a change of 4.1% among films, against a bar of 3.5% and 19% for predicting no change", "least_change_taken_as_resolved": "7%"}, "dielectric constant κ": {"bar": "missed, with an error in a change of 37% (45% among films), against a bar of 15% and 90% for predicting no change", "least_change_taken_as_resolved": "57%"}, "Tauc gap": {"bar": "missed, with an error in a change of 23%, against a bar of 9% and 39% for predicting no change", "least_change_taken_as_resolved": "26%"}, "mean bond length": {"bar": "missed, with an error in a change of 2.7% among films, against a bar of 2% and 22% for predicting no change", "least_change_taken_as_resolved": "4%"}, "mean coordination number": {"bar": "missed, with an error in a change of 13% (15% among films), against a bar of 10% and 69% for predicting no change", "least_change_taken_as_resolved": "17%"}}}, "known_limit": "In the comparison with measurements, five of nine films with much La or Zr had a calculated κ of 1.6 to 1.8 times the measured one, though two of LaLuO₃ had a third too little. So a rise in κ that comes from adding either may not be real.", "atoms_in_the_cell": {"Al": 14, "Hf": 9, "O": 67, "Zr": 14}, "density_g_per_cm3": 5.693, "youngs_modulus_gpa": 133.378, "mean_coordination": 5.703, "mean_bond_length_angstrom": 2.017, "formation_energy_ev_per_atom": -3.516, "bulk_modulus_gpa": 122.77, "shear_modulus_gpa": 50.563, "failures": [], "structure_from_the_learned_potential": {"cubic_cell_side_angstrom": 10.836, "positions_angstrom": {"Al": [[0.425, 0.264, 7.821], [3.723, 4.539, 7.404], [4.837, 4.918, 1.805], [9.339, 2.104, 6.026], [5.346, 10.406, 8.535], [2.908, 1.727, 9.45], [5.452, 4.217, 4.875], [10.323, 6.493, 0.114], [2.91, 6.092, 5.029], [2.569, 0.601, 5.114], [6.961, 7.161, 9.242], [8.072, 10.416, 4.047], [3.919, 1.894, 7.05], [4.391, 10.704, 0.561]], "Hf": [[7.652, 3.992, 10.818], [7.679, 9.914, 0.684], [8.103, 6.602, 6.032], [3.69, 7.436, 7.857], [2.562, 2.058, 1.697], [10.332, 8.717, 2.46], [6.834, 4.356, 7.671], [1.901, 5.468, 1.708], [6.482, 1.362, 5.812]], "O": [[2.795, 6.454, 3.315], [4.88, 8.299, 3.388], [1.511, 7.886, 7.064], [10.67, 6.625, 2.061], [2.471, 2.188, 6.021], [9.517, 9.445, 4.217], [1.245, 9.739, 1.918], [6.915, 2.96, 9.213], [3.633, 5.457, 0.57], [2.895, 8.304, 9.546], [3.393, 3.091, 8.28], [8.597, 3.133, 2.175], [10.058, 7.093, 6.057], [0.347, 4.17, 8.11], [10.336, 6.83, 9.126], [3.126, 9.892, 4.398], [4.566, 1.22, 1.696], [7.14, 5.439, 9.562], [3.765, 4.588, 5.493], [0.924, 8.268, 3.922], [5.248, 7.499, 9.369], [3.886, 9.187, 1.21], [6.011, 2.604, 4.13], [8.762, 10.592, 9.831], [6.028, 3.742, 1.156], [0.518, 9.906, 9.19], [3.784, 7.404, 5.787], [5.735, 10.295, 10.336], [6.704, 0.419, 7.768], [5.497, 5.254, 3.42], [5.335, 2.964, 6.626], [6.75, 5.005, 5.722], [3.274, 3.836, 2.377], [0.675, 5.104, 0.088], [6.638, 7.731, 5.119], [9.433, 2.787, 10.206], [6.624, 10.291, 5.053], [8.928, 5.424, 0.748], [7.956, 8.452, 2.194], [10.441, 3.085, 5.165], [0.657, 4.263, 2.925], [2.55, 2.983, 10.682], [9.854, 1.362, 7.554], [5.093, 5.561, 7.759], [1.259, 10.731, 6.228], [4.442, 0.623, 5.822], [0.592, 2.035, 1.098], [10.457, 8.348, 0.257], [2.15, 7.441, 1.038], [5.734, 6.595, 1.313], [8.402, 6.07, 3.856], [4.841, 9.148, 7.4], [2.532, 5.741, 7.911], [2.813, 0.418, 10.83], [7.835, 7.735, 7.808], [8.425, 1.141, 4.852], [1.255, 1.534, 8.843], [7.107, 0.105, 2.582], [1.351, 5.352, 5.492], [7.507, 1.441, 0.465], [7.816, 8.268, 10.316], [7.847, 2.595, 6.85], [8.617, 5.187, 7.346], [4.043, 0.748, 8.486], [9.897, 9.66, 7.221], [2.041, 1.58, 3.625], [9.474, 10.526, 1.621]], "Zr": [[9.545, 1.627, 1.166], [6.58, 7.152, 3.139], [9.484, 8.738, 8.961], [1.44, 3.422, 4.749], [2.753, 8.544, 2.939], [9.574, 4.996, 2.705], [0.641, 3.315, 9.785], [1.571, 9.288, 10.754], [4.183, 7.366, 0.216], [6.388, 1.967, 2.235], [0.454, 6.024, 7.39], [0.289, 8.868, 5.783], [4.956, 9.157, 5.295], [8.173, 1.424, 8.791]]}}, "structure_relaxed_by_dft": {"cubic_cell_side_angstrom": 10.812, "positions_angstrom": {"Al": [[0.42, 0.257, 7.803], [3.706, 4.52, 7.389], [4.823, 4.891, 1.791], [9.321, 2.128, 6.012], [5.339, 10.372, 8.521], [2.904, 1.721, 9.444], [5.43, 4.213, 4.857], [10.294, 6.474, 0.115], [2.892, 6.074, 5.014], [2.57, 0.604, 5.108], [6.95, 7.15, 9.226], [8.056, 10.404, 4.046], [3.903, 1.889, 7.05], [4.388, 10.681, 0.566]], "Hf": [[7.639, 3.982, 10.798], [7.666, 9.897, 0.682], [8.083, 6.598, 6.006], [3.679, 7.41, 7.836], [2.569, 2.039, 1.694], [10.303, 8.686, 2.453], [6.815, 4.357, 7.659], [1.9, 5.446, 1.69], [6.468, 1.364, 5.816]], "O": [[2.791, 6.42, 3.301], [4.868, 8.281, 3.366], [1.497, 7.869, 7.054], [10.662, 6.59, 2.055], [2.452, 2.191, 6.027], [9.5, 9.437, 4.207], [1.245, 9.716, 1.919], [6.906, 2.951, 9.198], [3.631, 5.441, 0.553], [2.88, 8.269, 9.527], [3.373, 3.085, 8.281], [8.554, 3.135, 2.166], [10.035, 7.086, 6.025], [0.33, 4.142, 8.077], [10.299, 6.81, 9.109], [3.12, 9.874, 4.386], [4.563, 1.209, 1.704], [7.135, 5.43, 9.532], [3.742, 4.568, 5.476], [0.92, 8.228, 3.908], [5.243, 7.499, 9.345], [3.871, 9.169, 1.203], [5.99, 2.606, 4.136], [8.755, 10.577, 9.815], [6.012, 3.717, 1.15], [0.51, 9.884, 9.176], [3.761, 7.387, 5.763], [5.731, 10.266, 10.32], [6.689, 0.417, 7.757], [5.481, 5.246, 3.404], [5.318, 2.966, 6.638], [6.715, 5.017, 5.715], [3.285, 3.822, 2.37], [0.676, 5.098, 0.067], [6.617, 7.729, 5.104], [9.409, 2.789, 10.191], [6.604, 10.283, 5.042], [8.91, 5.407, 0.755], [7.952, 8.427, 2.185], [10.399, 3.109, 5.123], [0.674, 4.223, 2.892], [2.546, 2.984, 10.674], [9.842, 1.377, 7.531], [5.066, 5.557, 7.744], [1.268, 10.71, 6.218], [4.423, 0.631, 5.815], [0.601, 2.004, 1.096], [10.433, 8.322, 0.264], [2.147, 7.422, 1.04], [5.739, 6.572, 1.291], [8.389, 6.066, 3.851], [4.81, 9.131, 7.38], [2.508, 5.719, 7.871], [2.808, 0.418, 10.812], [7.811, 7.72, 7.784], [8.402, 1.155, 4.849], [1.254, 1.522, 8.829], [7.102, 0.095, 2.574], [1.329, 5.347, 5.462], [7.493, 1.427, 0.469], [7.808, 8.253, 10.292], [7.826, 2.605, 6.837], [8.616, 5.176, 7.313], [4.043, 0.746, 8.479], [9.877, 9.66, 7.201], [2.049, 1.579, 3.625], [9.466, 10.493, 1.608]], "Zr": [[9.531, 1.617, 1.171], [6.566, 7.128, 3.121], [9.467, 8.722, 8.942], [1.446, 3.417, 4.734], [2.748, 8.51, 2.94], [9.563, 4.967, 2.717], [0.639, 3.309, 9.76], [1.571, 9.266, 10.736], [4.177, 7.35, 0.214], [6.386, 1.965, 2.248], [0.429, 6.004, 7.365], [0.291, 8.856, 5.76], [4.948, 9.135, 5.284], [8.167, 1.424, 8.769]]}}, "run_times": ["melt and quench on the learned potential PET-MAD-S 1.6 (with VASP's single points, to correct its pressure), 6 runs (96 to 104 atoms): 6,484 to 11,280 s each on 4 vCPUs (AMD EPYC).", "r²SCAN+rVV10 relaxation in VASP, 6 runs (96 to 104 atoms): 236 to 465 s each on 16 vCPUs (AMD EPYC, Intel Xeon).", "r²SCAN response to a field in VASP, 4 runs (96 to 104 atoms): 1,014 to 2,715 s each on 16 vCPUs (AMD EPYC, Intel Xeon).", "r²SCAN+rVV10 force constants in VASP, 4 runs (96 to 104 atoms): 458 to 872 s each on 16 vCPUs (AMD EPYC, Intel Xeon).", "r²SCAN+rVV10 elastic constants in VASP, 5 runs (96 to 104 atoms): 673 to 1,667 s each on 16 vCPUs (AMD EPYC, Intel Xeon).", "HSE06 levels in VASP, 4 runs (96 to 104 atoms): 158 to 248 s each on 16 vCPUs (AMD EPYC, Intel Xeon).", "r²SCAN optical spectrum in VASP, 4 runs (96 to 104 atoms): 539 to 900 s each on 16 vCPUs (AMD EPYC, Intel Xeon).", "r²SCAN+rVV10 elastic constants in VASP, with no result: 753 s on 16 vCPUs (Intel Xeon)."]}